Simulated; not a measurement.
{"formula": "Ca2Al2SiO7", "space_group": "P2_1", "property": "dielectric response", "method": {"name": "r²SCAN perturbation theory, at 0 K", "program": "dft", "known_error": "In our tests against measurements, in r²SCAN, electronic permittivities of main-group and closed-shell compounds were typically 4% too high (65 crystals), and static ones under 20 were 4% off (85, mostly measured at room temperature)."}, "notes": ["The indices and the reflectance, at normal incidence, hold well below the gap and above the vibrations, and the polarisability is by Clausius and Mossotti's relation. A single permittivity is a mean over directions, and the single index and the reflectance follow from the mean electronic permittivity. The principal indices are listed lowest first, and the birefringence is their spread.", "Tensors have x along a and y in the plane of a and b, and a Born tensor is that of the atom at its site's listed position, with a row for each direction of the field. An element's sites are numbered in the structure's order.", "The listed frequencies are harmonic, at Γ and transverse, with each degenerate set given once. Stability away from Γ wasn't calculated.", "The static permittivity is for a cell that keeps its shape, so it leaves out any part from a piezoelectric strain.", "The remaining notes are on the crystal's structure and ground state.", "The gap in r²SCAN is typically 20 to 30% too narrow, by our tests."], "caution": "The crystal's structure or ground state is in some doubt; see the notes after the results.", "values": {"static_permittivity": 9.37, "electronic_permittivity": 2.83, "ionic_permittivity": 6.54, "refractive_index": 1.68, "principal_refractive_indices": [1.675, 1.684, 1.684], "birefringence": 0.009, "reflectance_below_the_gap": 0.065, "electronic_polarisability_Å3_per_formula_unit": 13.5, "static_permittivity_tensor": [[6.96, 0, 0.41], [0, 10.5, 0], [0.41, 0, 10.7]], "electronic_permittivity_tensor": [[2.81, 0, 0], [0, 2.84, 0], [0, 0, 2.83]], "born_charges_e": [{"site": "Ca1", "mean": 2.4, "tensor": [[2.5, 0.02, 0.03], [-0.05, 2.29, -0.18], [0.07, -0.17, 2.42]]}, {"site": "Ca2", "mean": 2.39, "tensor": [[2.4, 0.05, 0.01], [0.06, 2.46, -0.26], [-0.04, -0.27, 2.32]]}, {"site": "Al1", "mean": 2.41, "tensor": [[2.46, 0.03, -0.01], [0, 2.39, 0.02], [-0.01, 0, 2.38]]}, {"site": "Al2", "mean": 2.64, "tensor": [[2.16, 0.05, 0], [-0.03, 2.87, -0.02], [-0.02, 0, 2.88]]}, {"site": "Si", "mean": 2.91, "tensor": [[2.91, 0.04, -0.03], [-0.02, 2.91, -0.02], [0.01, -0.01, 2.92]]}, {"site": "O1", "mean": -1.91, "tensor": [[-2.08, 0, 0.04], [-0.02, -1.85, -0.08], [0.02, -0.05, -1.79]]}, {"site": "O2", "mean": -1.76, "tensor": [[-2.14, -0.02, 0.03], [-0.02, -1.55, -0.09], [0.03, -0.12, -1.59]]}, {"site": "O3", "mean": -1.79, "tensor": [[-1.59, 0.1, 0.01], [0.11, -1.61, -0.22], [-0.08, -0.22, -2.16]]}, {"site": "O4", "mean": -1.83, "tensor": [[-1.71, 0.13, 0.1], [0.07, -2.03, -0.15], [0.12, -0.12, -1.76]]}, {"site": "O5", "mean": -1.82, "tensor": [[-1.65, -0.14, -0.11], [-0.14, -1.77, -0.16], [-0.06, -0.2, -2.04]]}, {"site": "O6", "mean": -1.78, "tensor": [[-1.54, 0.01, -0.17], [0.08, -2.19, -0.26], [-0.18, -0.21, -1.61]]}, {"site": "O7", "mean": -1.87, "tensor": [[-1.72, -0.1, 0.12], [-0.09, -1.92, 0.51], [0.14, 0.52, -1.97]]}], "infrared_active_frequencies_cm-1": [82, 87, 101, 103, 146, 159, 162, 176, 178, 185, 190, 195, 202, 215, 217, 227, 228, 235, 243, 248, 250, 264, 265, 271, 273, 279, 283, 290, 295, 311, 314, 330, 352, 357, 371, 393, 393, 420, 425, 450, 451, 469, 495, 519, 524, 576, 611, 626, 628, 657, 662, 672, 696, 697, 719, 800, 809, 816, 818, 852, 861, 892, 916, 919, 957, 970, 974, 1012, 1014], "permittivity_that_each_adds": [0.3, 0.0, 0.04, 0.22, 1.21, 0.85, 0.02, 0.24, 0.09, 0.19, 0.09, 0.0, 0.0, 0.04, 0.0, 0.02, 0.01, 0.21, 0.01, 0.04, 0.34, 0.05, 0.02, 0.37, 0.21, 0.0, 0.17, 0.01, 0.0, 0.12, 0.01, 0.05, 0.05, 0.03, 0.03, 0.26, 0.22, 0.09, 0.1, 0.0, 0.03, 0.05, 0.0, 0.01, 0.01, 0.0, 0.01, 0.03, 0.0, 0.02, 0.01, 0.0, 0.02, 0.0, 0.04, 0.01, 0.1, 0.09, 0.1, 0.01, 0.06, 0.03, 0.03, 0.03, 0.04, 0.03, 0.01, 0.0, 0.05], "other_optical_frequencies_cm-1": [], "highest_polar_longitudinal_frequency_cm-1": 1061}, "measured": ["Measured on Ca2Al2SiO7 (gehlenite, P-421m): refractive index 1.67 (at 589 nm, anisotropic crystal).", "Measured on Ca2Al2SiO7 (gehlenite, P-421m): refractive index 1.669 (at 589 nm).", "Measured on Ca2Al2SiO7 (gehlenite, P-421m): size of the birefringence 0.011 (at 589 nm, approximate value).", "Measured on Ca2Al2SiO7 (gehlenite, P-421m): static permittivity 8.2 (298 K, at 1 MHz)."], "structure": {"cell": {"a": 5.044, "b": 7.674, "c": 7.698, "beta": 90.76}, "sites": [["Ca", "2a", 0.0042, 0, 0.3974], ["Ca", "2a", 0.0213, 0.32, 0.0721], ["Al", "2a", 0.4626, 0.5251, 0.8938], ["Al", "2a", 0.4982, 0.6662, 0.256], ["Si", "2a", 0.4472, 0.8114, 0.6068], ["O", "2a", 0.1978, 0.0247, 0.1119], ["O", "2a", 0.236, 0.3097, 0.3968], ["O", "2a", 0.2996, 0.7491, 0.425], ["O", "2a", 0.3023, 0.3338, 0.8216], ["O", "2a", 0.3077, 0.5741, 0.0902], ["O", "2a", 0.3105, 0.0008, 0.6441], ["O", "2a", 0.3204, 0.6832, 0.7535]], "relaxed_in": "r²SCAN", "starting_structure": "a calculated one from the Alexandria database"}, "ground_state": {"method": "r²SCAN", "program": "dft", "energy_above_hull_meV_per_atom": 0, "magnetic_order": "none"}, "notes_on_the_results": {"notes": ["Of the 6.54 that the ions add to the mean permittivity, 1.21 comes from the vibration at 146 cm⁻¹ (kinetic energy 75% Ca and 18% O) and 0.85 from that at 159 cm⁻¹ (70% Ca and 22% O). The lowest vibration that adds 0.1 or more is at 82 cm⁻¹ (50% O and 47% Ca), and adds 0.30. The polar vibrations' mean frequency, weighted by what each adds and taken over inverse squares, is 177 cm⁻¹.", "The lowest optical vibration's kinetic energy is 50% O and 47% Ca, and the highest one's 64% O and 33% Si.", "The remaining notes are on the crystal's structure and ground state.", "Learned potentials relaxed some other structures of this formula and put them higher, and DFT didn't calculate them, so one may still be lower."]}, "run_times": {"this_property": ["r²SCAN DFPT Γ-point phonons, permittivity and Born charges with their ground state (24 atoms, 45 k-points, further k-points of its own for the field's response): 65 s on 16 vCPUs (AMD EPYC)."]}}